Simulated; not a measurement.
{"formula": "Ba4LaNb3O12", "space_group": "Fmm2", "property": "magnetic moments under pressure", "method": {"name": "r²SCAN, from cells of slightly less and more volume with the shape and atoms relaxed, at 0 K", "program": "dft", "known_error": "In our tests of r²SCAN on three strongly magnetic metals, the net moment's fall with pressure was within 12% of the measured one in two of them, but three times too small in YFe₂, and in 29 crystals whose d ln m/d ln V was 1 or more, another meta-GGA found no magnetic order in half, and typically differed by a factor of two in the rest."}, "notes": ["The remaining notes are on the crystal's structure and ground state.", "Without a U, r²SCAN can turn an insulating oxide or halide with moments into a metal.", "r²SCAN can give a metal moments that are too large, or that the real one lacks, and can choose the wrong order."], "caution": "Some of these results are doubtful; see the notes after them.", "values": {"log_moment_slope_with_log_volume": 2.1, "hydrostatic_bulk_modulus_GPa": 137}, "structure": {"cell": {"a": 8.377, "b": 12.034, "c": 12.065}, "sites": [["Ba", "8b", 0.25, 0.25, 0], ["Ba", "8d", 0.2487, 0, 0.2449], ["La", "4a", 0, 0, 0.9978], ["Nb", "4a", 0, 0, 0.4933], ["Nb", "8c", 0, 0.2491, 0.7479], ["O", "8b", 0.25, 0.25, 0.2505], ["O", "8c", 0, 0.1231, 0.3747], ["O", "8c", 0, 0.1305, 0.1394], ["O", "8c", 0, 0.133, 0.6298], ["O", "8c", 0, 0.1407, 0.8694], ["O", "8d", 0.227, 0, 0.5166]], "relaxed_in": "r²SCAN", "starting_structure": "a calculated one from the Alexandria database"}, "ground_state": {"method": "r²SCAN", "program": "dft", "energy_above_hull_meV_per_atom": 71, "magnetic_order": "antiferromagnetic"}, "notes_on_the_results": {"notes": ["With 2% less and more volume (steps of 0.02 in ln V), and the shape and atoms relaxed, in the same magnetic order, the pressure changes by +2.91 and −2.55 GPa, which is a bulk modulus of 137 GPa. Each 1% of volume changes a by 0.25%, b by 0.37% and c by 0.38%.", "The integral of the spin density's size, which is 0.08 μB per atom, changes by −4.35% when squeezed and by +4.06% when stretched, so d ln m/d ln V is 2.10.", "Its elastic constants didn't settle whether the structure is mechanically stable, and these results are for it with its symmetry kept.", "The remaining notes are on the crystal's structure and ground state.", "The crystal's relaxation began in space group Im-3m with 20 atoms in the primitive cell, and didn't keep that symmetry.", "The ground state's Fermi level lies about 0.5 eV above a gap of about 3.0 eV, with 4 electrons between them for every 40 atoms."]}, "run_times": {"this_property": ["r²SCAN relaxation in a fixed cell, 6 runs (40 atoms, 144 k-points, spin-polarised): from 2.0 min (7 steps) to 6.5 min (6 steps) on 16 vCPUs, summing to 25 min."]}}